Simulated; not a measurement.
{"formula": "Pd3Ag2", "space_group": "R-3m", "property": "relaxed structure and formation energy", "method": {"name": "r²SCAN", "program": "dft", "known_error": "On alloys and other crystals with few anions or none in our tests, it missed measured formation enthalpies by 0.05 eV per atom and volumes by 1.5% on average. Its competing phases and elements may have used any of our builds. Put on one zero, their energies agreed within 0.13 meV per atom in nine of ten, but about one magnetic run in fifty ended in another state."}, "notes": ["A learned potential took the relaxation's first steps, and DFT finished it. No distortion of lower symmetry was looked for, except any that an order of spins or orbitals brings, so the crystal may be unstable against one.", "The hull is built from a list of measured and predicted phases of these elements, in the same method. Most of those were relaxed by a learned potential and then loosely by DFT, which in a few left the potential's cell as it was.", "In our tests the cohesive energies of 22 transition metals missed by 0.4 eV per atom on average, and a compound carries its elements' errors in proportion.", "The states at the Fermi level are averaged over about 0.1 eV.", "A label such as Pd1 counts that element's sites, in the structure's order.", "The formation energy is relative to fcc Pd (ferromagnetic in r²SCAN, unlike the real metal; the moments lower that metal by about 10 meV per Pd atom) and fcc Ag.", "Our list of phases has no other structure of this formula, so none was compared."], "caution": "Some of these results are doubtful; see the notes after them.", "values": {"formation_energy_eV_per_atom": -0.024, "energy_above_hull_meV_per_atom": 37, "cohesive_energy_eV_per_atom": 3.63, "band_gap_eV": 0.0, "states_at_fermi_level_per_eV_per_atom": 0.72, "unenhanced_sommerfeld_coefficient_mJ_per_K2_per_mol_of_atoms": 1.69, "density_g_per_cm3": 11.27, "volume_Å3_per_atom": 15.77, "magnetic_order": "ferromagnetic", "kind_of_order_is_decided_in_this_method": false, "net_moment_μB_per_formula_unit": 0.68, "dimensions_of_bonding": 3, "is_polar": false, "nearest_neighbours_Å": {"Pd–Pd": 2.77, "Ag–Ag": 2.81}, "neighbours": {"Pd1": "12 Pd (6 at 2.77 and 6 at 2.81 Å) [cuboctahedron]", "Pd2": "9 Pd (3 at 2.77 and 6 at 2.81 Å) and 3 Ag at 2.82 Å [cuboctahedron]", "Ag": "9 Ag (6 at 2.81 and 3 at 2.91 Å) and 3 Pd at 2.82 Å [cuboctahedron]"}, "lowest_mixture_of_other_formulas": [{"formula": "PdAg", "space_group": "R-3m", "share_of_atoms": 0.8, "formation_energy_eV_per_atom": -0.076, "structure_is_from": "the Materials Project"}, {"formula": "Pd", "share_of_atoms": 0.2}], "energy_above_that_mixture_meV_per_atom": 37}, "structure": {"cell": {"a": 2.809, "c": 34.609}, "sites": [["Pd", "3a", 0, 0, 0], ["Pd", "6c", 0, 0, 0.3984], ["Ag", "6c", 0, 0, 0.2015]], "relaxed_in": "r²SCAN", "before_relaxation": {"source": "a calculated one from the Alexandria database", "space_group": "R-3m", "cell": {"a": 2.836, "c": 35.059}, "sites": [["Pd", "3a", 0, 0, 0], ["Pd", "6c", 0, 0, 0.3982], ["Ag", "6c", 0, 0, 0.2015]]}}, "notes_on_the_results": {"notes": ["Another state ties with parallel spins, which are shown by convention.", "The relaxed crystal is itself among the listed phases, one from Alexandria.", "The magnetic order is undecided, since the lowest states are too close to rank with confidence. DFT often gives a metal weak moments that the real one lacks, so this one's may not be real."]}, "run_times": {"relaxation_and_ground_state": ["The learned potential PET-MAD, first guess at the structure, which DFT may not use (5 atoms): 13 s on 4 vCPUs (AMD EPYC).", "r²SCAN single point, 10 runs: from 6 s (5 atoms, 400 k-points, light settings) to 22 s (5 atoms, 1,352 k-points, spin-polarised) on 4 vCPUs (AMD EPYC), summing to 2.2 min.", "r²SCAN single point (10 atoms, 676 k-points, spin-polarised): 10 s on 16 vCPUs (AMD EPYC).", "r²SCAN relaxation, 4 runs (spin-polarised): from 12 s (5 atoms, 675 k-points, 5 steps) to 19 s (10 atoms, 676 k-points, 4 steps) on 16 vCPUs (AMD EPYC), summing to 58 s.", "r²SCAN single point, 5 runs (spin-polarised, light settings): from 27 s (10 atoms, 256 k-points) to 35 s (20 atoms, 100 k-points) on 16 vCPUs (AMD EPYC), summing to 2.5 min.", "r²SCAN single point with band energies (5 atoms, 1,352 k-points, bands at 280 k-points, spin-polarised): 12 s on 16 vCPUs (AMD EPYC).", "Together these used 72 vCPU-minutes."]}}